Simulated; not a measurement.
{"formula": "CsAgHfTe3", "space_group": "P2_1/m", "property": "point defect", "of": {"defect": "Co on Hf's site"}, "method": {"name": "r²SCAN+rVV10 supercell at one k-point, searched from several starting structures in PBEsol, corrected for its size, and set against HSE06's band edges", "program": "VASP 6.6.1, with our DFT code for the band edges and the permittivity, and pydefect 0.10.1 for the correction", "known_error": "Twenty-nine levels of Ti to Cu, nearly all in tetrahedral semiconductors, were 0.2 eV from measured ones on average, but both in gaps of over 3.5 eV were 0.8 too high, and localised holes were up to 0.8 eV too deep; formation energies were 0.5 eV off for Schottky and Frenkel pairs, nearly all in halides, and a like calculation of neutral oxygen vacancies was 0.8 eV off."}, "notes": ["The remaining notes are on the crystal's structure and ground state.", "r²SCAN+rVV10 puts Cu's and Ag's filled d levels too high, so such a compound's gap is typically 0.6 to 1.1 eV too narrow, and can close.", "With spin–orbit coupling a gap in r²SCAN+rVV10 is usually too narrow, so it needn't be nearer the real one than the gap without."], "caution": "Some of these results are doubtful; see the notes after them.", "structure": {"cell": {"a": 9.495, "b": 4.231, "c": 10.968, "beta": 113.51}, "sites": [["Cs", "2e", 0.2496, 0.25, 0.2774], ["Ag", "2e", 0.0723, 0.25, 0.6004], ["Hf", "2e", 0.6935, 0.25, 0.1632], ["Te", "2e", 0.1119, 0.25, 0.8663], ["Te", "2e", 0.5338, 0.25, 0.8705], ["Te", "2e", 0.7472, 0.25, 0.4348]], "relaxed_in": "r²SCAN+rVV10", "starting_structure": "a calculated one, made by putting other elements into a structure from the Materials Project or the Crystallography Open Database and relaxing it with the learned potential PET-OMat"}, "values": {"host_band_gap_eV": 0.77, "stable_charges": [0, -1, -2], "further_charges_may_be_stable": true, "transition_levels": [{"charges": "0/-1", "above_valence_band_eV": 0.21, "below_conduction_band_eV": 0.56}, {"charges": "-1/-2", "above_valence_band_eV": 0.53, "below_conduction_band_eV": 0.24}], "formation_energy_with_fermi_level_at_valence_band_top_eV": {"+1": 1.94, "0": 1.5, "-1": 1.71, "-2": 2.24, "-3": 3.38}, "formation_energy_with_fermi_level_in_mid_gap_eV": 1.32, "growth_for_these_energies": {"favours_the_defect": "most", "chemical_potentials_from_elements_at_0_K_eV": {"Co": -0.58, "Hf": -3.0}, "in_equilibrium_with": ["solid Cs₂Ag₂HfTe₄ (structure by analogy)", "solid CoTe₂ from the Materials Project"]}, "unpaired_electrons": {"0": 1, "-1": null, "-2": 3}}, "ground_state": {"method": "r²SCAN+rVV10", "program": "our DFT code", "energy_above_hull_meV_per_atom": 0, "magnetic_order": "none"}, "notes_on_the_results": {"notes": ["Charges from +3 to −3 were calculated, in a supercell of 48 atoms whose images lie 11.3 Å apart. There, at one mean-value k-point, away from Γ, VASP relaxed 38 defect structures with PBEsol, and then, with r²SCAN+rVV10, the best at each charge that the defect held. A relaxation stops, often at its first step in the second functional, once it is predicted to gain under 4 meV more in the first or 8 meV in the second, and that gain is counted. One that runs out of steps may have up to 50 meV left. The size correction (after Kumagai and Oba) uses a static permittivity of 8 to 24 by axis, from our DFT code's perturbation theory with r²SCAN. That functional gives this crystal a direct gap of only 0.49 eV, so the permittivity is a rough one, from a coarse k-mesh that avoids the points of high symmetry.", "Aligned by the mean electrostatic potential, HSE06's valence-band top lies 0.19 eV below r²SCAN+rVV10's, and its conduction-band bottom 0.15 eV above r²SCAN+rVV10's, whose gap is 0.43 eV with the supercell's settings. These values leave out spin–orbit coupling, which narrows the ground state's gap by 0.13 eV. Unless it is said below, a deep level stays put while those edges move, so its depth changes by that edge's shift.", "At the level (0/−1) the hole is localised on a single Te (one with 3 Ag, 1 Co and 3 Cs neighbours). Its energy is taken from the orbital that it empties, in the distorted cell with that orbital filled, since r²SCAN would spread it out, and moves with the valence-band top from r²SCAN to HSE06. In our tests holes that spread this far over their neighbours came out 0.2 to 0.3 eV too deep in a cell of the usual size. So this acceptor may really be shallow. It isn't known whether the defect can turn positive, since no starting structure put a second hole into the first one's distortion.", "At a charge of −1, it has 6 Te at 2.60 to 2.75 Å, where Hf had 6 Te at 2.81 to 2.95 Å and 2 Ag at 3.40 Å (of which 2 Ag are now 3.73 Å away), and lies 0.3 Å off the site. At a charge of −2, with three unpaired electrons and 88% of the atoms' spin on one Co, it has 6 Te at 2.72 to 3.03 Å, where Hf had 6 Te at 2.81 to 2.95 Å and 2 Ag at 3.40 Å (of which 2 Ag are now 3.61 Å away). At a charge of 0 the defect has the localised hole. 28% of its orbital is on one Te, with 9% on one Co, 14% in all on two Ag and 6% on another Te nearby. The first Te's bond to Co, of 2.73 Å, shortens by 0.09 Å, its 3 bonds to Ag, of 2.85 Å, change by between −0.02 and +0.04 Å, and its 3 bonds to Cs, of 3.84 to 4.38 Å, lengthen by between 0.10 and 0.16 Å.", "The following capture's numbers are only for information, and aren't settled, since the carrier is loosely trapped, and in GaN such a one's emission came out 0.8 eV too low. At a charge of 0 the defect can capture an electron from the conduction-band bottom, which frees 0.56 eV. The atoms then move, by 3.9 amu^½ Å in mass-weighted distance, and give 0.16 eV to phonons, so the emission peaks at 0.41 eV. Of that relaxation, 0.07 eV is the correction for the cell's size, mostly for the ions' polarisation beyond it. The motion and its forces are only those within the cell. By the forces that set off that motion, the phonons' mean energy is 12 meV, and so the Huang–Rhys factor is 13. That makes the band 0.10 eV wide at half its height in the cold, and 0.21 eV at 300 K. The two states' parabolas cross 0.27 eV up, which is the classical barrier to capture without light. Any error in HSE06's gap passes into these energies.", "Where Co has a partly filled d or f shell, its levels are less sure, since r²SCAN misplaces such a shell. The spin isn't settled, since with two unpaired electrons the charge of −1 lies only about 0.10 eV higher than with none. That near the conduction-band bottom, and at so high a charge, (−1/−2) may not lie in the gap at all, given the error of the correction for the cell's size.", "With the Fermi level at the valence-band top, the formation energy is 3.48 eV at a charge of +3 and 2.71 eV at +2. By these runs those charges are never stable, and in a larger cell the defect may not keep them.", "At a charge of +1, where it isn't stable, the last carriers may be the band's own, which only so small a cell holds near the defect. Only the nearest neighbours are listed, so longer bonds may be left out."]}, "run_times": {"this_property": ["Our DFT code, r²SCAN single point (12 atoms, 24 k-points): 13 s on 4 vCPUs (Intel Xeon).", "Our DFT code, r²SCAN single point (12 atoms, 120 k-points): 12 s on 16 vCPUs (Intel Xeon).", "Our DFT code, r²SCAN single point with band energies (12 atoms, 60 k-points, bands at 118 k-points): 37 s on 16 vCPUs (Intel Xeon).", "Our DFT code, r²SCAN single point with band energies, 2 runs (12 atoms): 26 s (48 k-points, bands at 4 k-points) and 41 s (60 k-points, bands at 21 k-points) on 4 vCPUs (Intel Xeon).", "Our DFT code, HSE06 single point, 2 runs (12 atoms, 48 k-points): 2.1 to 2.3 min each on 32 vCPUs (Intel Xeon).", "Our DFT code, r²SCAN DFPT permittivity and Born charges with their ground state (12 atoms, 30 k-points): 3.0 min on 16 vCPUs (AMD EPYC).", "Our DFT code, r²SCAN DFPT Γ-point phonons with their ground state (12 atoms, 30 k-points): 29 min on 16 vCPUs (Intel Xeon).", "pydefect, finite-size charge corrections, 52 runs: 2 to 5 s each on 4 vCPUs, summing to 2.2 min.", "Its runs, timed or not, include those on the perfect crystal, and any on an element, but not those behind its hull of competing phases."]}}